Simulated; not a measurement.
{"formula": "Ba2Ir3O10", "space_group": "C2/m", "property": "magnetic moments under pressure", "method": {"name": "r²SCAN, from cells of slightly less and more volume with the shape and atoms relaxed, at 0 K", "program": "dft", "known_error": "In our tests of r²SCAN on three strongly magnetic metals, the net moment's fall with pressure was within 12% of the measured one in two of them, but three times too small in YFe₂, and in 29 crystals whose d ln m/d ln V was 1 or more, another meta-GGA found no magnetic order in half, and typically differed by a factor of two in the rest."}, "notes": ["The values leave out spin–orbit coupling.", "The remaining notes are on the crystal's structure and ground state.", "Without a U, r²SCAN can turn an insulating oxide or halide with moments into a metal.", "The magnetic orders were compared without spin–orbit coupling, which is strong on Ir, and can change which is lowest.", "r²SCAN can give a metal moments that are too large, or that the real one lacks, and can choose the wrong order."], "caution": "The crystal's structure or ground state is in some doubt; see the notes after the results.", "structure": {"cell": {"a": 18.256, "b": 6.082, "c": 7.629, "beta": 112.65}, "sites": [["Ba", "4i", 0.114, 0, 0.7195], ["Ba", "4i", 0.2154, 0, 0.3035], ["Ir", "4g", 0, 0.2474, 0], ["Ir", "4i", 0.3226, 0, 0.9846], ["Ir", "4i", 0.4211, 0, 0.5332], ["O", "4e", 0.25, 0.25, 0], ["O", "4h", 0, 0.295, 0.5], ["O", "4i", 0.022, 0, 0.1752], ["O", "4i", 0.2707, 0, 0.7288], ["O", "4i", 0.3675, 0, 0.2613], ["O", "4i", 0.4754, 0, 0.816], ["O", "8j", 0.1087, 0.2555, 0.017], ["O", "8j", 0.1428, 0.2703, 0.4574]], "relaxed_in": "r²SCAN", "starting_structure": "a calculated one from the Alexandria database"}, "values": {"log_moment_slope_with_log_volume": 0.93, "hydrostatic_bulk_modulus_GPa": 129}, "ground_state": {"method": "r²SCAN", "program": "dft", "energy_above_hull_meV_per_atom": 28, "magnetic_order": "antiferromagnetic"}, "notes_on_the_results": {"notes": ["With 2% less and more volume (steps of 0.02 in ln V), and the shape and atoms relaxed, in the same magnetic order, the pressure changes by +2.71 and −2.44 GPa, which is a bulk modulus of 129 GPa. Each 1% of volume changes a by 0.25%, b by 0.29% and c by 0.48%, and the angles too.", "The integral of the spin density's size, which is 0.31 μB per atom, changes by −1.89% when squeezed and by +1.84% when stretched, so d ln m/d ln V is 0.93.", "The remaining notes are on the crystal's structure and ground state.", "In its magnetic order, a distortion shifts atoms by up to 0.01 Å, which is averaged out in the structure that is given.", "Spin–orbit coupling takes the ground state's density of states at the Fermi level from 0.17 to 0.29 per eV per atom."]}, "run_times": {"this_property": ["r²SCAN relaxation in a fixed cell, 11 runs (60 atoms, 5×5×5 k-mesh, spin-polarised): from 4.0 min (3 steps) to 8.6 min (6 steps) on 16 vCPUs (AMD EPYC), summing to 67 min."]}}